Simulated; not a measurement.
{"formula": "Ba2AlMoO6", "space_group": "I4/mmm", "property": "effective masses", "method": {"name": "r²SCAN+U without spin–orbit coupling or phonons, as the bare bands' conductivity masses, averaged over each edge's carriers at 300 K", "program": "The DFT code and BoltzTraP2 26.3.1", "known_error": "We have no test on magnets, whose masses depend strongly on the functional and the U."}, "notes": ["A carrier's mass is the harmonic mean over directions.", "The distance to the next band is the least at one k-point, among the states within 0.1 eV of the edge.", "The masses are averaged over magnetic domains.", "The moments are held in their order, which a real crystal may have lost at 300 K. Another order, even of nearly the same energy, can halve or double a heavy mass.", "These masses can depend strongly on the U, and with the same U two codes differed by a quarter in one of our tests. Real carriers in such a crystal may hop as small polarons, which are left out.", "The remaining notes are on the crystal's structure and ground state.", "The gap in r²SCAN+U may be too narrow, but a U on Mo or W can also open a gap in a crystal that is really a metal.", "r²SCAN+U can choose the wrong magnetic order, or give one to a crystal that really has none.", "A U can give moments to a compound with one d electron that really has none, as it does the metal SrVO₃, and VO₂, whose ions really pair."], "values": {"electron_mass_mₑ": 1.3, "electron_masses_by_direction_mₑ": {"in the ab plane": 1.7, "along c": 0.93}, "electron_density_of_states_mass_mₑ": 2.6, "effective_density_of_conduction_states_at_300_K_per_cm3": 1e+20, "distance_to_the_next_conduction_band_of_its_spin_eV": 0.18, "hole_mass_mₑ": 2.8, "hole_masses_by_direction_mₑ": {"in the ab plane": 2.1, "along c": 6.7}, "hole_density_of_states_mass_mₑ": 2.7, "effective_density_of_valence_states_at_300_K_per_cm3": 1.1e+20, "distance_to_the_next_valence_band_of_its_spin_eV": 1.26}, "structure": {"cell": {"a": 5.653, "c": 7.846}, "sites": [["Ba", "4d", 0, 0.5, 0.25], ["Al", "2a", 0, 0, 0], ["Mo", "2b", 0, 0, 0.5], ["O", "4e", 0, 0, 0.2555], ["O", "8h", 0.2443, 0.2443, 0]], "relaxed_in": "r²SCAN+U (U = 2.7 eV on Mo)", "starting_structure": "a calculated one from the Alexandria database"}, "ground_state": {"method": "r²SCAN+U", "program": "dft", "energy_above_hull_meV_per_atom": 59, "magnetic_order": "antiferromagnetic"}, "notes_on_the_results": {"notes": ["The magnetic cell is twice as large as the crystal's primitive cell. That folds the bands, so the next band can be the same one, brought from another wavevector."]}, "run_times": {"this_property": ["r²SCAN+U single point with band energies, 6 runs (20 atoms, 192 k-points, spin-polarised): from 18 s (bands at 50 k-points) to 69 s (bands at 320 k-points) on 16 vCPUs (AMD EPYC), summing to 3.8 min.", "BoltzTraP2, band interpolation and Boltzmann transport (20 atoms, 6 bands, 540 irreducible k-points): 5 s on 4 vCPUs (Intel Xeon).", "Together these used 60 vCPU-minutes."]}}